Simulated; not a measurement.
{"formula": "K2Co2(SO4)3", "space_group": "P2_12_12_1", "property": "band gap", "method": {"name": "HSE06, without phonons or spin–orbit coupling", "program": "dft", "known_error": "In our tests on 44 magnetic insulators of 3d metals, HSE06 missed the measured gap, mostly an edge of absorption, by 0.7 eV on average, and was usually too wide."}, "notes": ["Excitations within a partly filled d shell can absorb light far below this gap.", "Coordinates of k are in the reciprocal axes of the conventional cell.", "The remaining notes are on the crystal's structure and ground state.", "r²SCAN+U can choose the wrong magnetic order, or give one to a crystal that really has none.", "With a U, an order of the d orbitals can distort a crystal far more than it really does."], "caution": "The crystal's structure or ground state is in some doubt; see the notes after the results.", "structure": {"cell": {"a": 9.935, "b": 9.946, "c": 9.95}, "sites": [["K", "4a", 0.0503, 0.0513, 0.0496], ["K", "4a", 0.185, 0.3164, 0.6843], ["Co", "4a", 0.0931, 0.9092, 0.4066], ["Co", "4a", 0.1641, 0.6635, 0.8348], ["S", "4a", 0.0187, 0.221, 0.3777], ["S", "4a", 0.1232, 0.9785, 0.7185], ["S", "4a", 0.2181, 0.3752, 0.0187], ["O", "4a", 0.0011, 0.5809, 0.1703], ["O", "4a", 0.0036, 0.5523, 0.7546], ["O", "4a", 0.0369, 0.8144, 0.2232], ["O", "4a", 0.0573, 0.7445, 0.996], ["O", "4a", 0.0772, 0.3279, 0.0023], ["O", "4a", 0.0979, 0.8345, 0.7392], ["O", "4a", 0.1615, 0.2471, 0.4051], ["O", "4a", 0.1695, 0.0028, 0.5785], ["O", "4a", 0.1903, 0.7275, 0.4633], ["O", "4a", 0.225, 0.0318, 0.8122], ["O", "4a", 0.2407, 0.4999, 0.9407], ["O", "4a", 0.2464, 0.4047, 0.1604]], "relaxed_in": "r²SCAN+U (U = 2.3 eV on Co)", "starting_structure": "a calculated one from the Materials Project"}, "values": {"band_gap_eV": 4.71, "gap_type": "direct", "valence_top_at": "zone-boundary point k = (0, 0, 0.5)", "conduction_bottom_at": "zone-boundary point k = (0, 0, 0.5)", "least_direct_gap_eV": 4.71, "sizes_of_the_largest_moments_within_atomic_spheres_μB": {"Co": 2.67}}, "ground_state": {"method": "r²SCAN+U", "program": "dft", "energy_above_hull_meV_per_atom": 0, "band_gap_eV": 3.55, "magnetic_order": "antiferromagnetic", "kind_of_order_is_decided_in_this_method": false}, "notes_on_the_results": {"notes": ["The remaining notes are on the crystal's structure and ground state.", "The crystal's relaxation began in space group P2_13 with 76 atoms in the primitive cell, and didn't keep that symmetry.", "The magnetic order is undecided, since the lowest states are too close to rank with confidence."]}, "run_times": {"this_property": ["HSE06 single point with band energies (76 atoms, 4 k-points, bands at 4 k-points, spin-polarised): 4.1 min on 32 vCPUs (Intel Xeon)."]}}